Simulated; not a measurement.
{"formula": "Sr4Ti3Nb2O15", "space_group": "R-3m", "property": "electronic permittivity and Born charges", "method": {"name": "HSE06 perturbation theory, with the ions held, on the structure from r²SCAN", "program": "dft", "known_error": "In our tests of HSE06 on 19 crystals without moments, the electronic permittivity was typically 2% from the measured one, and at worst 35% too low."}, "notes": ["The indices and the reflectance, at normal incidence, hold well below the gap and above the vibrations, and the polarisability is by Clausius and Mossotti's relation. A single permittivity is a mean over directions, and the single index and the reflectance follow from the mean electronic permittivity. The principal indices are listed lowest first, and the birefringence is their spread.", "Tensors have x along a and y in the plane of a and b, and a Born tensor is that of the atom at its site's listed position, with a row for each direction of the field. An element's sites are numbered in the structure's order.", "The remaining notes are on the crystal's structure and ground state.", "The gap in r²SCAN is typically 20 to 30% too narrow, by our tests."], "caution": "Some of these results are doubtful; see the notes after them.", "structure": {"cell": {"a": 5.551, "c": 34.091}, "sites": [["Sr", "6c", 0, 0, 0.0988], ["Sr", "6c", 0, 0, 0.3013], ["Ti", "3a", 0, 0, 0], ["Ti", "6c", 0, 0, 0.4], ["Nb", "6c", 0, 0, 0.2001], ["O", "9d", 0.5, 0, 0.5], ["O", "18h", 0.1634, 0.8366, 0.2357], ["O", "18h", 0.1666, 0.8334, 0.0331]], "relaxed_in": "r²SCAN", "starting_structure": "a calculated one from the Materials Project"}, "values": {"electronic_permittivity": 5.09, "refractive_index": 2.26, "principal_refractive_indices": [2.253, 2.253, 2.262], "birefringence": 0.009, "reflectance_below_the_gap": 0.149, "electronic_polarisability_Å3_per_formula_unit": 41.8, "electronic_permittivity_tensor": [[5.08, 0, 0], [0, 5.08, 0], [0, 0, 5.12]], "born_charges_e": [{"site": "Sr1", "mean": 2.5, "tensor": [[2.51, 0, 0], [0, 2.51, 0], [0, 0, 2.5]]}, {"site": "Sr2", "mean": 2.5, "tensor": [[2.49, 0, 0], [0, 2.49, 0], [0, 0, 2.53]]}, {"site": "Ti1", "mean": 6.86, "tensor": [[6.85, 0, 0], [0, 6.85, 0], [0, 0, 6.86]]}, {"site": "Ti2", "mean": 7.12, "tensor": [[7.33, 0, 0], [0, 7.33, 0], [0, 0, 6.69]]}, {"site": "Nb", "mean": 8.75, "tensor": [[8.47, 0, 0], [0, 8.47, 0], [0, 0, 9.32]]}, {"site": "O1", "mean": -3.41, "tensor": [[-1.32, 0, 0], [0, -5.28, -2.48], [0, -2.39, -3.62]]}, {"site": "O2", "mean": -3.25, "tensor": [[-3.93, 1.14, -1.84], [1.14, -2.61, 1.06], [-1.8, 1.04, -3.21]]}, {"site": "O3", "mean": -3.15, "tensor": [[-3.74, 1.02, -1.43], [1.02, -2.57, 0.82], [-1.42, 0.82, -3.14]]}]}, "ground_state": {"method": "r²SCAN", "program": "dft", "energy_above_hull_meV_per_atom": 31, "magnetic_order": "none"}, "notes_on_the_results": {"notes": ["Those differ slightly, which adds to the error of any difference between the runs, and can by itself fail a check.", "The field's k-mesh was a little too coarse. So HSE06's response is corrected by two thirds of the change that r²SCAN shows from that mesh to a converged one, since HSE06's electronic permittivity changed by about that share in our tests. Uncorrected, the mean electronic permittivity is 5.03.", "The structure's stability wasn't tested in HSE06. In r²SCAN a vibration at Γ is imaginary, at 132i cm⁻¹."]}, "run_times": {"this_property": ["HSE06 single point (24 atoms, 16 k-points): 25 s on 16 vCPUs (Intel Xeon).", "HSE06 DFPT permittivity and Born charges with their ground state (24 atoms, 16 k-points): 12 min on 16 vCPUs (Intel Xeon).", "r²SCAN DFPT permittivity and Born charges with their ground state (24 atoms, 16 k-points): 40 s on 16 vCPUs (AMD EPYC).", "r²SCAN DFPT permittivity and Born charges with their ground state (24 atoms, 50 k-points, further k-points of its own for the field's response): 27 s on 16 vCPUs (AMD EPYC).", "Together these used 3.7 vCPU-hours."]}}